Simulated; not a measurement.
{"material": "amorphous Ca₅₀Si₅₀ oxide", "family": "silicate glasses and oxynitrides", "design": {"base": "Si", "second": "Ca", "second_percent": 50, "third": null, "third_percent": 0, "fourth": null, "fourth_percent": 0, "nitrogen": 0}, "nominal_atomic_percent": {"Ca": 20.0, "O": 60.0, "Si": 20.0}, "method": "One cell of this glass, which learned potentials quenched from the melt and DFT then relaxed. One cell's values scatter about the glass's. Springs kept the hot anions from pairing. So fast a quench leaves more disorder than a real glass has, and the composition may really crystallise or unmix. VASP then calculated the cells in r²SCAN+rVV10 at one k-point, without spin. A cell counts as relaxed if no force is over 0.15 eV/Å. A learned potential proposes how the ions follow a strain or a field, and directions in which it slides are pinned. That can leave one cell's modulus a fifth too high. The moduli are Voigt's averages, an upper bound. Neighbours are counted within 1.32 times the cation's usual distance to its three nearest anions, and their means are over the cations. The mean bond length averages each kind of bond's median. The formation energy is from the elements' crystals and molecules, whose runs had their own cutoff and k-meshes, with no correction. The electrons' responses are plain r²SCAN's. The spectrum is of independent electrons on a finer mesh, with the empty bands raised by HSE06's shift. Tauc's line is fitted where α is 30,000 to 200,000 per cm, and no gap is given where it ends well below the cells' lowest transitions. The index is at 633 nm, from ε∞ in a finite field, with that spectrum's dispersion.", "check_against_measurements": {"summary": "Against measurements on dense films and bulk glasses of oxides and oxynitrides, this method's mean error, and its root-mean-square error in a change, were: density 1% low and 5% (45 cases); Young's modulus 18% low and 21% (29 cases); index 1% high and 3% (34 cases); dielectric constant κ 3% low and 37% (76 cases); Tauc gap 13% low and 23% (31 cases, and 1 with no value). Over amorphous materials of all sorts, they were 1% high and 2% for 50 bond lengths, and 1% high and 13% for 53 coordination numbers. No formation energy or thermal conductivity was compared.", "properties": {"density": {"bar": "met", "least_change_taken_as_resolved": "12%"}, "Young's modulus": {"bar": "missed, with an error in a change of 21% (23% among films), against a bar of 11% and 64% for predicting no change", "least_change_taken_as_resolved": "26%"}, "refractive index": {"bar": "missed, with an error in a change of 4.1% among films, against a bar of 3.5% and 19% for predicting no change", "least_change_taken_as_resolved": "7%"}, "dielectric constant κ": {"bar": "missed, with an error in a change of 37% (45% among films), against a bar of 15% and 90% for predicting no change", "least_change_taken_as_resolved": "57%"}, "Tauc gap": {"bar": "missed, with an error in a change of 23%, against a bar of 9% and 39% for predicting no change", "least_change_taken_as_resolved": "26%"}, "mean bond length": {"bar": "missed, with an error in a change of 2.7% among films, against a bar of 2% and 22% for predicting no change", "least_change_taken_as_resolved": "4%"}, "mean coordination number": {"bar": "missed, with an error in a change of 13% (15% among films), against a bar of 10% and 69% for predicting no change", "least_change_taken_as_resolved": "17%"}}}, "atoms_in_the_cell": {"Ca": 20, "O": 60, "Si": 20}, "density_g_per_cm3": 2.877, "youngs_modulus_gpa": 82.639, "mean_coordination": 5.025, "mean_bond_length_angstrom": 2.085, "formation_energy_ev_per_atom": -3.23, "static_dielectric_constant": 8.208, "refractive_index": 1.652, "tauc_gap_ev": 6.194, "bulk_modulus_gpa": 58.8, "shear_modulus_gpa": 32.644, "electronic_dielectric_constant": 2.686, "hse06_gap_between_levels_at_gamma_ev": 5.585, "failures": [], "structure_from_the_learned_potential": {"cubic_cell_side_angstrom": 11.057, "positions_angstrom": {"Ca": [[1.172, 10.905, 1.652], [0.889, 5.496, 8.459], [1.764, 7.97, 10.66], [1.55, 5.793, 3.826], [9.378, 9.961, 11.036], [5.972, 10.225, 4.502], [4.58, 10.849, 1.325], [2.511, 9.174, 4.221], [3.945, 1.22, 6.862], [10.354, 3.449, 5.917], [6.864, 0.834, 9.567], [7.954, 7.695, 2.856], [6.621, 7.972, 9.778], [6.591, 2.45, 4.074], [6.114, 4.102, 7.397], [0.734, 4.769, 0.417], [9.512, 10.26, 4.704], [6.576, 4.909, 1.374], [0.823, 1.635, 9.744], [0.908, 10.006, 7.463]], "O": [[10.032, 8.247, 3.472], [0.023, 8.908, 1.026], [2.509, 5.716, 10.17], [7.541, 6.021, 6.763], [4.588, 8.966, 2.698], [8.51, 7.821, 0.257], [4.771, 0.444, 10.179], [5.928, 7.894, 7.444], [10.524, 10.815, 9.134], [4.31, 4.384, 0.59], [5.357, 6.051, 9.975], [7.894, 3.054, 6.029], [8.458, 2.666, 10.876], [6.242, 1.822, 7.574], [8.023, 9.924, 9.073], [10.09, 3.629, 1.701], [6.898, 8.053, 4.939], [5.378, 5.937, 5.656], [8.033, 10.062, 2.933], [10.112, 5.408, 7.207], [8.288, 5.329, 2.764], [1.585, 7.818, 2.678], [1.408, 3.851, 6.807], [3.088, 0.067, 2.941], [10.807, 1.244, 5.668], [1.5, 7.425, 5.495], [5.2, 10.373, 6.666], [8.413, 1.668, 2.3], [8.188, 4.284, 8.639], [2.529, 0.288, 8.632], [8.786, 5.212, 10.938], [2.909, 5.898, 7.217], [10.604, 4.655, 4.083], [4.033, 6.538, 3.419], [0.512, 10.719, 3.753], [9.733, 9.737, 6.888], [7.401, 10.99, 0.53], [10.699, 6.218, 1.972], [2.684, 10.108, 10.977], [2.166, 4.527, 2.074], [3.816, 2.399, 2.246], [1.888, 1.995, 4.157], [4.284, 9.254, 8.96], [10.501, 1.124, 0.687], [8.663, 1.042, 7.798], [7.506, 0.58, 5.388], [8.588, 6.857, 8.961], [10.632, 3.668, 9.679], [10.887, 6.65, 10.259], [6.085, 0.696, 2.704], [3.756, 7.118, 0.786], [4.026, 3.487, 7.226], [1.583, 7.904, 8.178], [2.122, 2.736, 0.18], [4.519, 1.577, 4.694], [3.29, 4.629, 4.952], [6.108, 6.999, 1.756], [3.579, 8.403, 6.48], [2.107, 10.978, 5.789], [5.622, 4.385, 3.488]], "Si": [[4.629, 7.458, 2.166], [7.583, 1.578, 6.656], [3.526, 10.624, 9.676], [8.712, 5.695, 7.813], [3.999, 5.795, 10.791], [3.365, 1.535, 3.58], [3.064, 3.472, 1.279], [9.309, 6.728, 10.475], [0.021, 7.9, 2.33], [9.216, 10.556, 8.149], [7.496, 0.254, 2.095], [2.892, 4.369, 6.555], [9.446, 2.226, 1.165], [1.037, 0.748, 4.864], [9.075, 3.904, 9.975], [4.648, 5.319, 4.308], [9.831, 4.973, 2.743], [2.334, 7.386, 6.839], [4.75, 9.061, 7.391], [6.474, 7.077, 6.1]]}}, "structure_relaxed_by_dft": {"cubic_cell_side_angstrom": 11.027, "positions_angstrom": {"Ca": [[1.176, 10.871, 1.65], [0.883, 5.48, 8.431], [1.758, 7.942, 10.623], [1.543, 5.788, 3.802], [9.342, 9.943, 11.022], [5.955, 10.21, 4.499], [4.576, 10.841, 1.316], [2.523, 9.142, 4.202], [3.94, 1.225, 6.865], [10.315, 3.441, 5.918], [6.834, 0.852, 9.552], [7.922, 7.674, 2.841], [6.596, 7.949, 9.771], [6.597, 2.476, 4.083], [6.07, 4.113, 7.452], [0.736, 4.744, 0.41], [9.484, 10.206, 4.696], [6.576, 4.853, 1.379], [0.818, 1.627, 9.705], [0.897, 9.975, 7.436]], "O": [[9.999, 8.22, 3.458], [0.024, 8.889, 1.009], [2.496, 5.679, 10.123], [7.515, 5.997, 6.734], [4.601, 8.948, 2.642], [8.489, 7.811, 0.279], [4.745, 0.472, 10.146], [5.922, 7.872, 7.433], [10.494, 10.768, 9.121], [4.327, 4.347, 0.548], [5.343, 6.004, 9.861], [7.88, 3.067, 6.029], [8.428, 2.653, 10.857], [6.222, 1.832, 7.567], [7.979, 9.894, 9.064], [10.076, 3.618, 1.692], [6.862, 8.037, 4.916], [5.342, 5.917, 5.646], [8.001, 10.034, 2.932], [10.092, 5.411, 7.187], [8.266, 5.297, 2.775], [1.593, 7.808, 2.656], [1.392, 3.811, 6.807], [3.1, 0.067, 2.947], [10.774, 1.237, 5.675], [1.493, 7.42, 5.472], [5.194, 10.359, 6.655], [8.397, 1.667, 2.313], [8.166, 4.28, 8.618], [2.507, 0.286, 8.603], [8.759, 5.197, 10.922], [2.883, 5.876, 7.188], [10.599, 4.628, 4.079], [4.021, 6.538, 3.399], [0.505, 10.695, 3.738], [9.697, 9.692, 6.875], [7.358, 10.974, 0.537], [10.679, 6.194, 1.967], [2.676, 10.079, 10.955], [2.194, 4.544, 2.045], [3.821, 2.394, 2.237], [1.882, 1.997, 4.141], [4.283, 9.234, 8.951], [10.47, 1.106, 0.682], [8.641, 1.042, 7.798], [7.496, 0.587, 5.382], [8.555, 6.847, 8.945], [10.603, 3.645, 9.659], [10.86, 6.624, 10.234], [6.057, 0.717, 2.719], [3.766, 7.083, 0.741], [4.012, 3.477, 7.215], [1.588, 7.892, 8.165], [2.118, 2.715, 0.177], [4.515, 1.608, 4.707], [3.261, 4.611, 4.928], [6.104, 6.945, 1.717], [3.582, 8.38, 6.463], [2.112, 10.944, 5.77], [5.592, 4.375, 3.457]], "Si": [[4.628, 7.43, 2.127], [7.567, 1.587, 6.653], [3.51, 10.6, 9.651], [8.686, 5.692, 7.79], [4.001, 5.759, 10.713], [3.37, 1.544, 3.581], [3.074, 3.461, 1.261], [9.28, 6.716, 10.457], [0.021, 7.881, 2.314], [9.18, 10.515, 8.138], [7.464, 0.264, 2.104], [2.871, 4.345, 6.534], [9.424, 2.217, 1.166], [1.034, 0.75, 4.855], [9.045, 3.891, 9.954], [4.62, 5.306, 4.289], [9.813, 4.952, 2.743], [2.328, 7.371, 6.819], [4.749, 9.041, 7.38], [6.448, 7.053, 6.081]]}}, "run_times": ["melt and quench on the learned potential PET-MAD-S 1.6, 6 runs (100 atoms): 4,284 to 7,601 s each on 4 vCPUs (AMD EPYC, Intel Xeon).", "r²SCAN+rVV10 relaxation in VASP, 6 runs (100 atoms): 386 to 1,084 s each on 16 vCPUs (AMD EPYC, Intel Xeon).", "r²SCAN response to a field in VASP, 4 runs (100 atoms): 940 to 2,297 s each on 16 vCPUs (AMD EPYC, Intel Xeon).", "r²SCAN+rVV10 force constants in VASP, 4 runs (100 atoms): 499 to 1,068 s each on 16 vCPUs (AMD EPYC, Intel Xeon).", "r²SCAN+rVV10 elastic constants in VASP, 6 runs (100 atoms): 780 to 1,297 s each on 16 vCPUs (AMD EPYC, Intel Xeon).", "HSE06 levels in VASP, 4 runs (100 atoms): 160 to 328 s each on 16 vCPUs (AMD EPYC, Intel Xeon).", "r²SCAN optical spectrum in VASP, 4 runs (100 atoms): 559 to 832 s each on 16 vCPUs (AMD EPYC, Intel Xeon)."]}